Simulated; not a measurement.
{"formula": "Mn2(PO4)F", "space_group": "C2/c", "property": "Bader charges", "method": {"name": "r²SCAN+U (U = 1.7 eV on Mn), with Bader's analysis of the density", "program": "our DFT code", "known_error": "In our tests on over 100 crystals, our DFT code's and VASP's mean charges of an element differed by 0.01 e in the median, and by about 0.3 e at most, in perchlorates, where our DFT code's match a calculation with all the electrons."}, "notes": ["A Bader charge is not an oxidation state: in a salt it's usually smaller, and in an alloy it also counts how the atoms share the space.", "Our own script averages the atoms' charges, and gives any maximum of the density on a bond between two like atoms of a non-metal or metalloid to those atoms.", "The remaining notes are on the crystal's structure and ground state.", "In our tests on oxides of divalent Mn or Ni, the gap in r²SCAN with a U was mostly too narrow, by up to 1.8 eV.", "r²SCAN+U can choose the wrong magnetic order, or give one to a crystal that really has none."], "structure": {"cell": {"a": 13.455, "b": 6.519, "c": 10.133, "beta": 120.19}, "sites": [["Mn", "8f", 0.0554, 0.2345, 0.4951], ["Mn", "8f", 0.1555, 0.3964, 0.8507], ["P", "8f", 0.1757, 0.0935, 0.3064], ["O", "8f", 0.0839, 0.0356, 0.1422], ["O", "8f", 0.1325, 0.2814, 0.3559], ["O", "8f", 0.1936, 0.0829, 0.9174], ["O", "8f", 0.2105, 0.3554, 0.6879], ["F", "8f", 0.0137, 0.4059, 0.8916]], "relaxed_in": "r²SCAN+U (U = 1.7 eV on Mn)", "starting_structure": "a measured one from the Crystallography Open Database"}, "values": {"mean_charges_e": {"Mn": 1.62, "P": 3.88, "O": -1.57, "F": -0.85}, "mean_basin_volumes_Å3": {"Mn": 10.6, "P": 2.7, "O": 14.6, "F": 13.7}}, "ground_state": {"method": "r²SCAN+U", "program": "our DFT code", "energy_above_hull_meV_per_atom": 0, "magnetic_order": "ferrimagnetic"}, "notes_on_the_results": {"notes": ["The remaining notes are on the crystal's structure and ground state.", "Its opposed Mn moments are equal, as in an antiferromagnet, and it counts as ferrimagnetic only because no symmetry relates their sites."]}, "run_times": {"this_property": ["Our DFT code, r²SCAN+U single point with Bader charges (32 atoms, 108 k-points, spin-polarised): 41 s on 16 vCPUs (AMD EPYC)."]}}